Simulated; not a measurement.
{"formula": "MoNiPdPt", "space_group": "P4mm", "property": "relaxed structure and formation energy", "method": {"name": "r²SCAN", "program": "dft", "known_error": "On alloys and other crystals with few anions or none in our tests, it missed measured formation enthalpies by 0.05 eV per atom and volumes by 1.5% on average. Its competing phases and elements may have used any of our builds. Put on one zero, their energies agreed within 0.13 meV per atom in nine of ten, but about one magnetic run in fifty ended in another state."}, "notes": ["A learned potential took the relaxation's first steps, and DFT finished it. No distortion of lower symmetry was looked for, except any that an order of spins or orbitals brings, so the crystal may be unstable against one.", "The values with spin–orbit coupling rest on a further run, with no atom moved. All the others leave it out.", "The hull is built from a list of measured and predicted phases of these elements, in the same method. Most of those were relaxed by a learned potential and then loosely by DFT, which in a few left the potential's cell as it was.", "In our tests the cohesive energies of 22 transition metals missed by 0.4 eV per atom on average, and a compound carries its elements' errors in proportion.", "The states at the Fermi level are averaged over about 0.1 eV.", "Our list of phases has no other structure of this formula, so none was compared."], "structure": {"cell": {"a": 2.729, "c": 7.505}, "sites": [["Mo", "1a", 0, 0, 0], ["Ni", "1b", 0.5, 0.5, 0.2228], ["Pd", "1a", 0, 0, 0.4604], ["Pt", "1b", 0.5, 0.5, 0.7385]], "relaxed_in": "r²SCAN", "before_relaxation": {"source": "a calculated one from the Alexandria database", "space_group": "P4mm", "cell": {"a": 2.744, "c": 7.651}, "sites": [["Mo", "1a", 0, 0, 0], ["Ni", "1b", 0.5, 0.5, 0.223], ["Pd", "1a", 0, 0, 0.4633], ["Pt", "1b", 0.5, 0.5, 0.7392]]}}, "values": {"formation_energy_eV_per_atom": -0.131, "energy_above_hull_meV_per_atom": 71, "cohesive_energy_eV_per_atom": 5.15, "band_gap_eV": 0.0, "states_at_fermi_level_per_eV_per_atom": 0.71, "unenhanced_sommerfeld_coefficient_mJ_per_K2_per_mol_of_atoms": 1.67, "density_g_per_cm3": 13.55, "volume_Å3_per_atom": 13.98, "magnetic_order": "none", "formation_energy_with_spin_orbit_eV_per_atom": -0.126, "band_gap_with_spin_orbit_eV": 0.0, "states_at_fermi_level_with_spin_orbit_per_eV_per_atom": 0.71, "dimensions_of_bonding": 3, "is_polar": true, "nearest_neighbours_Å": {"Mo–Ni": 2.55, "Ni–Pd": 2.63, "Pt–Pt": 2.73}, "neighbours": {"Mo": "4 Ni at 2.55 Å, 4 Mo at 2.73 Å and 4 Pt at 2.75 Å [cuboctahedron]", "Ni": "4 Mo at 2.55 Å, 4 Pd at 2.63 Å and 4 Ni at 2.73 Å [cuboctahedron]", "Pd": "4 Ni at 2.63 Å, 4 Pd at 2.73 Å and 4 Pt at 2.84 Å [cuboctahedron]", "Pt": "4 Pt at 2.73 Å, 4 Mo at 2.75 Å and 4 Pd at 2.84 Å [cuboctahedron]"}, "shortest_distances_of_other_pairs_Å": {"Mo–Pd": 3.46, "Ni–Pt": 3.63}, "lowest_mixture_of_other_formulas": [{"formula": "MoNi2Pt", "space_group": "Pnma", "share_of_atoms": 0.5, "formation_energy_eV_per_atom": -0.192, "structure_is_by_analogy": true}, {"formula": "MoPd8", "space_group": "I4/mmm", "share_of_atoms": 0.281, "formation_energy_eV_per_atom": -0.092, "structure_is_from": "Alexandria"}, {"formula": "MoPt", "space_group": "Pmma", "share_of_atoms": 0.125, "formation_energy_eV_per_atom": -0.348, "structure_is_from": "the Materials Project"}, {"formula": "MoPt2", "space_group": "Immm", "share_of_atoms": 0.094, "formation_energy_eV_per_atom": -0.387, "structure_is_from": "the Materials Project"}], "energy_above_that_mixture_meV_per_atom": 71}, "notes_on_the_results": {"notes": ["The formation energy is relative to bcc Mo, ferromagnetic fcc Ni, fcc Pd (ferromagnetic in r²SCAN, unlike the real metal; the moments lower that metal by about 10 meV per Pd atom) and fcc Pt.", "No lower state came from starting with parallel or opposed spins."]}, "run_times": {"relaxation_and_ground_state": ["The learned potential PET-OMat, first guess at the structure, which DFT may not use (4 atoms): 10 s on 4 vCPUs (AMD EPYC).", "r²SCAN single point, 11 runs: from 7 s (4 atoms, 800 k-points, light settings) to 73 s (8 atoms, 400 k-points, spin-polarised, light settings) on 4 vCPUs, summing to 3.8 min.", "r²SCAN relaxation (4 atoms, 726 k-points, 5 steps): 22 s on 4 vCPUs (Intel Xeon).", "r²SCAN relaxation (4 atoms, 3,888 k-points, 5 steps): 15 s on 16 vCPUs (AMD EPYC).", "r²SCAN single point with band energies (4 atoms, 768 k-points, bands at 333 k-points): 34 s on 4 vCPUs (Intel Xeon).", "r²SCAN single point with density of states (4 atoms, 3,200 k-points): 47 s on 4 vCPUs (Intel Xeon).", "r²SCAN+SOC single point with density of states (4 atoms, 3,200 k-points): 19 s on 16 vCPUs (AMD EPYC).", "Together these used 32 vCPU-minutes."]}}